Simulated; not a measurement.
{"formula": "LiPrO2", "space_group": "P2_1/c", "property": "point defect", "of": {"defect": "interstitial O"}, "method": {"name": "HSE06 supercell at one k-point, with the atoms held where r²SCAN left them after a search in PBEsol, and corrected for its size", "program": "VASP 6.6.1, with our DFT code for the band gap and the permittivities, and pydefect 0.10.1 for the correction"}, "notes": ["Charges from 0 to −2 were calculated, in a supercell of 64 atoms whose images lie 9.5 Å apart. There, at one mean-value k-point, away from Γ, VASP relaxed nine defect structures with PBEsol, and then, with r²SCAN, the best at each charge that the defect held. A relaxation stops, often at its first step in the second functional, once it is predicted to gain under 4 meV more in the first or 8 meV in the second, and that gain is counted. One that runs out of steps may have up to 50 meV left. The size correction (after Kumagai and Oba) uses a static permittivity of 15.1 to 19.5 by axis.", "Only its likeliest places were calculated, so a lower one may have been missed. Only the nearest neighbours are listed, so longer bonds may be left out.", "The remaining notes are on the crystal's structure and ground state.", "Pr is calculated as trivalent, with its 4f electrons held in the core, so their moment and levels are left out. Its PAW file is pslibrary's, regenerated with an added f projector that was set by agreement with VASP.", "Pr's filled 4f level can really lie above the anions' bands, and narrow the gap greatly.", "The gap in r²SCAN is usually too narrow, unless a real 4f level lies inside it."], "caution": "Some of these results are doubtful; see the notes after them.", "values": {"host_band_gap_eV": 4.96, "stable_charges": [0, -2], "further_charges_may_be_stable": true, "transition_levels": [{"charges": "0/-2", "above_valence_band_eV": 2.39, "below_conduction_band_eV": 2.56}]}, "structure": {"cell": {"a": 5.813, "b": 6.146, "c": 5.827, "beta": 102.26}, "sites": [["Li", "4e", 0.1638, 0.1418, 0.1888], ["Pr", "4e", 0.2989, 0.57, 0.1984], ["O", "4e", 0.0733, 0.6305, 0.7961], ["O", "4e", 0.4084, 0.2386, 0.9838]], "relaxed_in": "r²SCAN", "starting_structure": "a calculated one from the Materials Project"}, "ground_state": {"method": "r²SCAN", "program": "our DFT code", "energy_above_hull_meV_per_atom": 0, "magnetic_order_without_4f_moments": "none"}, "notes_on_the_results": {"notes": ["VASP then ran HSE06 on three of the defect's structures and on the perfect cell, with the atoms held. Those are the states that were stable in r²SCAN or might become so, and the hybrid hasn't tested any other charge. The valence-band top is the perfect cell's highest level, moved by r²SCAN's step from its k-point to the true top, and the gap of 5.0 eV is HSE06's by our DFT code. The 4f electrons of Pr are held in the core, so any band edge, level or trapping that they would bring is left out.", "As the Fermi level rises through the gap, the defect's charge goes from 0 to −2. (0/−2) lies 2.39 eV above the valence-band top and 2.56 eV below the conduction-band bottom. It takes more than one electron at once (negative U), and there the charge −1 lies 0.28 eV higher. No positive state was found to be stable in the gap.", "Counting from the valence-band top, the study from r²SCAN's energies, in the same gap, has (0/−2) at 2.45 eV.", "At a charge of −2, it has 1 Li at 1.75 Å and 3 Pr at 2.22 to 2.39 Å. At a charge of 0, it has 1 O at 1.49 Å and 1 Li at 1.78 Å.", "At a charge of 0, HSE06 leaves a force of 0.9 eV/Å, net of any in the perfect cell, on an atom, so that state might gain up to some tenths of an eV by relaxing.", "A real Pr ion may take a hole itself, and turn tetravalent, so a state or level that has holes on other atoms may not be real. No run was made at a positive charge, since the search stops where PBEsol shows no level of the defect's own for more holes, so such a state isn't ruled out.", "HSE06 often makes so wide a gap too narrow, by a few tenths of an eV or, in the widest, by over 2 eV, so levels may lie further from one edge or both than is given, and one just inside the true gap may be missed.", "The remaining notes are on the crystal's structure and ground state.", "Learned potentials relaxed some other structures of this formula and put them higher, and DFT didn't calculate them, so one may still be lower."], "on_the_method": {"known_error": "This sort of defect wasn't checked systematically, but donors' levels deeper than 0.1 eV were 0.3 eV from measured ones on average, and anion vacancies' 0.5 eV."}}, "run_times": {"this_property": ["Our DFT code, r²SCAN single point (16 atoms, 48 k-points): 10 s on 4 vCPUs (AMD EPYC).", "Our DFT code, HSE06 single point with band energies (16 atoms, 30 k-points, bands at 3 k-points): 73 s on 16 vCPUs (AMD EPYC).", "Our DFT code, r²SCAN single point with band energies (16 atoms, 90 k-points, bands at 4 k-points): 12 s on 4 vCPUs (AMD EPYC).", "Our DFT code, r²SCAN DFPT Γ-point phonons, permittivity and Born charges with their ground state (16 atoms, 48 k-points, 4×4×4 k-mesh for the field's response in a reduced basis, 128-point k-mesh for the sum of the electric susceptibility): 4.5 min on 16 vCPUs (AMD EPYC).", "pydefect, finite-size charge corrections, 8 runs: 2 to 3 s each on 4 vCPUs (AMD EPYC), summing to 18 s.", "Its runs, timed or not, include those on the perfect crystal, and the semilocal search for the defect's structures."]}}